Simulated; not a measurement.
{"formula": "C10H17O2PS", "space_group": "C2", "property": "refractive index and optical absorption", "method": {"name": "r²SCAN+rVV10 by independent particles, moved to HSE06's gap, without excitons, local fields, phonons or spin–orbit coupling", "program": "dft", "known_error": "In our tests on three crystals of molecules or rare-gas atoms the refractive index was 6 to 9% too high, partly because their relaxed cells are denser than the measured ones."}, "notes": ["Local fields, which are strong in a molecule or a molecular ion, would lower the index most along its bonds, and can halve the birefringence, though they hardly changed a carbonate's.", "The onsets rest on HSE06's gap, which is too narrow in such crystals, and leave out excitons, which lower a real edge and so take back much of that error, or reverse it. In our two tests, that gap lay 0.3 and 0.4 eV above the measured edge of absorption.", "The remaining notes are on the crystal's structure and ground state.", "In a crystal of molecules, the gap in r²SCAN+rVV10 was typically 35 to 45% narrower than by G₀W₀ in our tests."], "values": {"refractive_index_at_long_wavelengths": 1.68, "electronic_permittivity": 2.83, "refractive_index_at_589_nm": 1.7, "refractive_index_at_589_nm_by_polarisation": {"at 25° from c": 1.66, "along b": 1.67, "at 29° from a": 1.77}, "birefringence_at_long_wavelengths": 0.103, "birefringence_at_589_nm": 0.114, "abbe_number": 47, "onset_of_direct_absorption_at_1_per_μm_eV": 6.16, "onset_above_band_gap_eV": 0.12, "onset_of_direct_absorption_at_10_per_μm_eV": 6.39, "direct_absorption_at_589_nm_per_μm": 0, "efficiency_of_an_ideal_solar_cell_0.5_μm_thick_by_direct_absorption_percent": 0.0}, "structure": {"cell": {"a": 14.752, "b": 7.31, "c": 10.333, "beta": 93.62}, "sites": [["C", "4c", 0.0034, -0.0033, 0.1786], ["C", "4c", 0.0733, 0.6947, 0.6734], ["C", "4c", 0.0977, 0, 0.802], ["C", "4c", 0.1001, 0.1664, 0.6059], ["C", "4c", 0.1278, 0.8691, 0.6927], ["C", "4c", 0.13, 0.1863, 0.7474], ["C", "4c", 0.1574, 0.9592, 0.9256], ["C", "4c", 0.2077, 0.7465, 0.3353], ["C", "4c", 0.2304, 0.826, 0.722], ["C", "4c", 0.2345, 0.2033, 0.7768], ["H", "4c", 0.0207, 0.1082, 0.1145], ["H", "4c", 0.0039, 0.7254, 0.6378], ["H", "4c", 0.0233, 0.8673, 0.1357], ["H", "4c", 0.0439, 0.0145, 0.2701], ["H", "4c", 0.0276, 0.1968, 0.5914], ["H", "4c", 0.0722, 0.62, 0.7649], ["H", "4c", 0.0956, 0.2996, 0.7924], ["H", "4c", 0.1048, 0.6068, 0.6033], ["H", "4c", 0.1374, 0.2519, 0.5408], ["H", "4c", 0.136, 0.7323, 0.3017], ["H", "4c", 0.1469, 0.8213, 0.9629], ["H", "4c", 0.1489, 0.0611, 1.0012], ["H", "4c", 0.1864, 0.9508, 0.4489], ["H", "4c", 0.2209, 0.6481, 0.4148], ["H", "4c", 0.2311, 0.3407, 0.3641], ["H", "4c", 0.2404, 0.6861, 0.757], ["H", "4c", 0.2475, 0.3077, 0.8517], ["P", "4c", 0.2349, 0.4831, 0.1481], ["O", "4c", 0.1153, 0.9771, 0.5746], ["O", "4c", 0.2266, 0.9274, 0.3787], ["S", "4c", 0.1158, 0.4599, 0.0556]], "relaxed_in": "r²SCAN+rVV10", "starting_structure": "a measured one from the Crystallography Open Database"}, "ground_state": {"method": "r²SCAN+rVV10", "program": "dft", "energy_above_hull_meV_per_atom": 137, "magnetic_order": "none"}, "notes_on_the_results": {"notes": ["Every transition is moved up by 0.86 eV, which makes the least direct gap 6.06 eV, as in HSE06. The band gap in HSE06 is 6.04 eV, and without phonons nothing is absorbed between the two.", "The transition across r²SCAN+rVV10's least direct gap, at Γ, is weak: its Kane energy 2|p|²/m is 0.10 eV, as a mean over polarisations. The first transition at that point whose mean Kane energy is 1 eV or more lies 0.58 eV higher.", "Some polarisation reaches 1 per μm at 6.12 eV, and at 6.22 eV all of them do, a spread of 0.10 eV. The first polarisation lies at 28° from a and the last at 30° from c, 84° apart.", "Up to 13 eV, the mean ε₂, smoothed by 0.1 eV, has peaks of 2.3 at 6.7 eV, 3.0 at 8.9 eV and 3.4 at 10.9 eV."]}, "run_times": {"this_property": ["HSE06 single point with band energies (62 atoms, 15 k-points, bands at 6 k-points): 38 s on 16 vCPUs (Intel Xeon).", "r²SCAN+rVV10 single point with independent-particle optics (62 atoms, 36 k-points, 221 bands, k·p interpolation between the k-points): 78 s on 16 vCPUs (Intel Xeon).", "r²SCAN+rVV10 single point with independent-particle optics (62 atoms, 36 k-points, 1 k-point for the optics, 97 empty bands): 36 s on 16 vCPUs (Intel Xeon).", "Together these used 41 vCPU-minutes."]}}